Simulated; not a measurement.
{"formula": "SrHfSe3", "space_group": "Pnma", "property": "effective masses", "method": {"name": "r²SCAN+rVV10 without spin–orbit coupling or phonons, as the bare bands' conductivity masses, averaged over each edge's carriers at 300 K", "program": "The DFT code and BoltzTraP2 26.3.1", "known_error": "In our tests against HSE06 with spin–orbit coupling, r²SCAN's mean masses were 8% off for the electrons of 12 semiconductors and 13% off for the holes of nine, which were mostly too light."}, "notes": ["A carrier's mass is the harmonic mean over directions.", "The distance to the next band is the least at one k-point, among the states within 0.1 eV of the edge."], "caution": "The crystal's structure or ground state is in some doubt; see the notes after the results.", "structure": {"cell": {"a": 8.936, "b": 3.94, "c": 14.459}, "sites": [["Sr", "4c", 0.0608, 0.25, 0.1779], ["Hf", "4c", 0.3306, 0.25, 0.9433], ["Se", "4c", 0.2101, 0.25, 0.7825], ["Se", "4c", 0.3387, 0.25, 0.5123], ["Se", "4c", 0.4807, 0.25, 0.1072]], "relaxed_in": "r²SCAN+rVV10", "starting_structure": "a calculated one from the Alexandria database"}, "values": {"electron_mass_mₑ": 0.51, "electron_masses_by_direction_mₑ": {"along b": 0.25, "along a": 0.84, "along c": 1.4}, "electron_density_of_states_mass_mₑ": 0.65, "effective_density_of_conduction_states_at_300_K_per_cm3": 1.3e+19, "conduction_bottom_at": "Γ", "distance_to_the_next_conduction_band_eV": 0.07, "hole_mass_mₑ": 0.44, "hole_masses_by_direction_mₑ": {"along a": 0.27, "along b": 0.44, "along c": 1.2}, "hole_density_of_states_mass_mₑ": 0.49, "effective_density_of_valence_states_at_300_K_per_cm3": 8.5e+18, "valence_top_at": "Γ", "distance_to_the_next_valence_band_eV": 0.12}, "ground_state": {"method": "r²SCAN+rVV10", "program": "dft", "energy_above_hull_meV_per_atom": 2, "magnetic_order": "none"}, "notes_on_the_results": {"notes": ["The remaining notes are on the crystal's structure and ground state.", "At its size, the gap in r²SCAN+rVV10 is typically 20 to 40% too narrow, by our tests, and can be under half the real one."]}, "run_times": {"this_property": ["r²SCAN+rVV10 single point with band energies, 6 runs (20 atoms, 48 k-points): from 16 s (bands at 36 k-points) to 57 s (bands at 320 k-points) on 16 vCPUs (AMD EPYC), summing to 4.1 min.", "BoltzTraP2, band interpolation and Boltzmann transport (20 atoms, 6 bands, 446 irreducible k-points): 12 s on 4 vCPUs (Intel Xeon).", "Together these used 67 vCPU-minutes."]}}